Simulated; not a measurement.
{"formula": "SrCo2SbN", "space_group": "Cmcm", "property": "Bader charges", "method": {"name": "r²SCAN, with Bader's analysis of the density", "program": "our DFT code", "known_error": "In our tests on over 100 crystals, our DFT code's and VASP's mean charges of an element differed by 0.01 e in the median, and by about 0.3 e at most, in perchlorates, where our DFT code's match a calculation with all the electrons."}, "notes": ["A Bader charge is not an oxidation state: in a salt it's usually smaller, and in an alloy it also counts how the atoms share the space.", "Our own script averages the atoms' charges, and gives any maximum of the density on a bond between two like atoms of a non-metal or metalloid to those atoms.", "Electrons between the atoms, as in an electride, count as an atom's unless the density has a maximum there.", "The values leave out spin–orbit coupling.", "The remaining notes are on the crystal's structure and ground state.", "r²SCAN can give a metal moments that are too large, or that the real one lacks, and can choose the wrong order.", "r²SCAN puts the magnetic metals Cr, Fe and Co too low in energy beside many of their compounds, so this crystal's energy above the hull may be too high."], "caution": "The crystal's structure or ground state is in some doubt; see the notes after the results.", "structure": {"cell": {"a": 4.136, "b": 11.757, "c": 6.935}, "sites": [["Sr", "4c", 0, 0.4482, 0.25], ["Co", "8f", 0, 0.1424, 0.0653], ["Sb", "4c", 0, 0.7277, 0.25], ["N", "4a", 0, 0, 0]], "relaxed_in": "r²SCAN", "starting_structure": "a calculated one from the Alexandria database"}, "values": {"mean_charges_e": {"Sr": 1.43, "Co": 0.23, "Sb": -0.55, "N": -1.34}, "mean_basin_volumes_Å3": {"Sr": 17.0, "Co": 13.8, "Sb": 26.1, "N": 13.7}}, "ground_state": {"method": "r²SCAN", "program": "our DFT code", "energy_above_hull_meV_per_atom": 66, "magnetic_order": "antiferromagnetic"}, "notes_on_the_results": {"notes": ["The remaining notes are on the crystal's structure and ground state.", "In its magnetic order, a distortion strains the crystal by up to 0.4% and shifts atoms by up to 0.03 Å, which is averaged out in the structure that is given."]}, "run_times": {"this_property": ["Our DFT code, r²SCAN single point with Bader charges (20 atoms, 336 k-points, spin-polarised): 1.8 min on 16 vCPUs (AMD EPYC)."]}}